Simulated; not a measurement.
{"formula": "C13H9CdNO4", "space_group": "C2/c", "property": "refractive index and optical absorption", "method": {"name": "r²SCAN+rVV10 by independent particles, moved to HSE06's gap, without excitons, local fields, phonons or spin–orbit coupling", "program": "dft", "known_error": "In our tests on 54 crystals with direct gaps over 1.2 eV, it missed the refractive index measured below the gap by 3% on average, while Abbe numbers were about a quarter too high, and absorption near the edge was often only half the measured."}, "notes": ["Local fields, which are strong in a molecule or a molecular ion, would lower the index most along its bonds, and can halve the birefringence, though they hardly changed a carbonate's.", "Coordinates of k are in the reciprocal axes of the conventional cell.", "The remaining notes are on the crystal's structure and ground state.", "The gap in r²SCAN+rVV10 is typically 20 to 30% too narrow, by our tests."], "caution": "The crystal's structure or ground state is in some doubt; see the notes after the results.", "structure": {"cell": {"a": 16.507, "b": 10.045, "c": 7.726, "beta": 108.61}, "sites": [["N", "4e", 0, 0.2083, 0.25], ["H", "4e", 0, 0.5928, 0.25], ["H", "8f", 0.0896, 0.2171, 0.1151], ["H", "8f", 0.0954, 0.4641, 0.1147], ["H", "8f", 0.189, 0.3706, 0.7092], ["H", "8f", 0.2063, 0.0168, 0.4168], ["Cd", "4e", 0, 0.9804, 0.25], ["C", "4e", 0, 0.4847, 0.25], ["C", "8f", 0.0504, 0.2761, 0.1752], ["C", "8f", 0.0531, 0.4139, 0.1754], ["C", "8f", 0.1239, 0.125, 0.631], ["C", "8f", 0.1911, 0.1882, 0.5679], ["C", "8f", 0.2159, 0.3193, 0.6169], ["C", "8f", 0.2259, 0.1188, 0.4519], ["O", "8f", 0.0943, 0.012, 0.565], ["O", "8f", 0.0973, 0.1841, 0.746]], "relaxed_in": "r²SCAN+rVV10", "starting_structure": "a measured one from the Crystallography Open Database"}, "values": {"refractive_index_at_long_wavelengths": 1.73, "electronic_permittivity": 3.01, "refractive_index_at_589_nm": 1.78, "refractive_index_at_589_nm_by_polarisation": {"at 49° from c": 1.53, "along b": 1.85, "at 31° from a": 1.92}, "birefringence_at_long_wavelengths": 0.355, "birefringence_at_589_nm": 0.397, "abbe_number": 24, "onset_of_direct_absorption_at_1_per_μm_eV": 4.67, "onset_above_band_gap_eV": 0.05, "onset_of_direct_absorption_at_10_per_μm_eV": 4.86, "direct_absorption_at_589_nm_per_μm": 0, "efficiency_of_an_ideal_solar_cell_0.5_μm_thick_by_direct_absorption_percent": 0.0}, "ground_state": {"method": "r²SCAN+rVV10", "program": "dft", "energy_above_hull_meV_per_atom": 181, "magnetic_order": "none"}, "notes_on_the_results": {"notes": ["Every transition is moved up by 1.05 eV, which makes the least direct gap 4.62 eV, as in HSE06. That is also its band gap.", "The transition across r²SCAN+rVV10's least direct gap, at a point near k = (0.67, 0, −0.07), is forbidden or nearly so: its Kane energy 2|p|²/m is under 0.01 eV. The first transition at that point whose mean Kane energy is 1 eV or more lies 0.35 eV higher.", "Some polarisation reaches 1 per μm at 4.65 eV, and at 4.76 eV all of them do, a spread of 0.12 eV. The first polarisation lies at 27° from a and the last at 37° from c, 81° apart.", "Up to 12 eV, the mean ε₂, smoothed, has peaks of 3.5 at 5.1 eV, 4.6 at 6.4 eV, 1.7 at 7.9 eV and 1.5 at 9.2 eV.", "The onsets share the error of HSE06's gap. In our tests on crystals other than halides to which it gave 4 to 6 eV, HSE06 missed 14 measured band gaps by 0.4 eV on average, nearly always too narrow, and 28 edges of absorption by as much, either way.", "The remaining notes are on the crystal's structure and ground state.", "Its volume ends 6% smaller than in the measured structure from which it began."]}, "run_times": {"this_property": ["HSE06 single point with band energies (56 atoms, 8 k-points, bands at 3 k-points): 39 s on 16 vCPUs (AMD EPYC).", "r²SCAN+rVV10 single point with independent-particle optics, 2 runs (56 atoms, 32 k-points): 29 s (1 k-point for the optics, 87 empty bands) and 12 min (142 empty bands) on 16 vCPUs (AMD EPYC).", "Together these used 3.4 vCPU-hours."]}}